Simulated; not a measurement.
{"formula": "CuB2O4", "space_group": "I-42d", "property": "the electronic and static permittivities, Born charges and optical vibrations at Γ", "method": {"name": "the dielectric response, starting from the crystal as relaxed in RPBE", "program": "our DFT code", "run_in": "RPBE", "as_run": ["Our DFT code calculated the response to a field and the vibrations at Γ by perturbation theory in RPBE, for the relaxed crystal, in its magnetic order and averaged over that order's domains."], "by_quantity": ["birefringence: RPBE, of the electrons alone, at long wavelengths; in size", "refractive index: RPBE, of the electrons alone, at long wavelengths"], "in_general": "Perturbation theory gives the electronic permittivity and, except in most magnets, the Born charges. Where it can't take the ground state's functional, another stands in. Harmonic vibrations give the ions' part. Against measurements, r²SCAN's electronic permittivity was typically 5% off (HSE06's 2%), at worst 31% high or 66% low, and the top frequency 3%. Across 120 crystals, r²SCAN's static permittivity was typically 4% off below 20, and 21% above. Our DFT code gives the electrons' response and force constants. A repeat uses VASP. Our own scripts take slopes where runs give only forces or Berry phases, impose symmetry and sum rules, find the modes, and apply Gonze and Lee's formulas.", "caveats": ["In our tests r²SCAN's ε∞ was 7% above measurement in GaAs, but 29% in Cu₂O, whose band edge has d states."]}, "notes": ["Our DFT code calculated the response to a field and the vibrations at Γ by perturbation theory in RPBE, for the relaxed crystal, in its magnetic order and averaged over that order's domains."], "caution": "Some of these results are doubtful; see the notes after them.", "values": {"electronic_permittivity": 5.0, "static_permittivity": 8.2, "refractive_index": 2.236, "birefringence": 0.175, "lowest_optical_vibration_at_Γ_in_cm⁻¹": 102, "highest_vibration_at_Γ_without_the_longitudinal_shift_in_cm⁻¹": 1122, "highest_vibration_at_Γ_with_the_longitudinal_shift_in_cm⁻¹": 1122}, "structure": {"cell": {"a": 11.693, "c": 5.749}, "sites": [["Cu", "4a", 0, 0, 0], ["Cu", "8d", 0.4184, 0.25, 0.125], ["B", "8d", 1.0005, 0.25, 0.125], ["B", "16e", 0.1476, 0.6855, 0.4471], ["O", "8d", 0.2523, 0.25, 0.125], ["O", "8d", 0.5849, 0.25, 0.125], ["O", "16e", 0.069, 0.6606, 0.2468], ["O", "16e", 0.0742, 0.1867, 0.2947]], "relaxed_in": "RPBE", "starting_structure": "a measured one from the Crystallography Open Database"}, "notes_on_the_results": {"notes": ["Electronic permittivity ε∞, with the ions held: 5.25 in the plane of a and b and 4.48 along c, with a mean of 5.00. Well below the gap and above the vibrations, the mean gives a refractive index of 2.236, and the birefringence is 0.175, with the lower index for a field along c. In RPBE, whose gaps are usually too narrow, the least direct gap is only 0.85 eV, so the index and the figures that follow from it may be too large. In our tests r²SCAN's ε∞ was 7% above measurement in GaAs, but 29% in Cu₂O, whose band edge has d states.", "Born charges in e, as means over directions, with their range over an element's sites: Cu +1.88 to +1.89, B +2.48 to +2.54, O −1.79 to −1.65.", "Static permittivity, with the ions free and the cell held: 8.28 in the plane of a and b and 7.99 along c, with a mean of 8.19. Of the 3.19 that the ions add to the mean, 0.35 comes from the vibration at 276 cm⁻¹ (kinetic energy 56% O and 36% Cu), 0.34 from that at 923 cm⁻¹ (80% B and 19% O) and 0.30 from that at 249 cm⁻¹ (52% O and 41% Cu). The lowest vibration that adds 0.1 or more is at 197 cm⁻¹ (87% Cu and 10% O), and adds 0.12. The polar vibrations' mean frequency, weighted by what each adds and taken over inverse squares, is 375 cm⁻¹.", "Optical vibrations at Γ, without the longitudinal shift, run from 102 to 1122 cm⁻¹, and number 123. The lowest one's kinetic energy is 70% Cu and 25% O, and the highest one's 80% B and 20% O. With the field that a long polar wave brings, the polar vibrations reach 1101 cm⁻¹ at most, so the highest frequency is still the 1122 of one that isn't polar."], "on_the_method": {"caveats": ["In RPBE, whose gaps are usually too narrow, the least direct gap is only 0.85 eV, so the index and the figures that follow from it may be too large."]}}, "run_times": {"this_calculation": ["Our DFT code, RPBE DFPT Γ-point phonons, permittivity and Born charges with their ground state (42 atoms, 81 k-points, 160-point k-mesh for the field's response in a reduced basis, spin-polarised): 47 min on 32 vCPUs (AMD EPYC)."]}}